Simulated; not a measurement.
{"material": "amorphous SiO₂/largely crystalline HfO₂ with an oxide layer of 50% Po and 50% Ti", "family": "dipole layers between amorphous silica and largely crystalline hafnia", "design": {"dopant": "Po", "codopant": "Ti", "share": 50}, "added_cations_1e14_per_cm2": {"Po": 3.63, "Ti": 3.63}, "method": "Learned potentials made this structure. NEP89 quenched the two films, and PET-MAD relaxed them, and then, with every mass set to 25 u, melted the middle of the stack at 5000 K, held it at 3200 K for 4.5 ps, cooled it to 1400 K in 9 ps and then to 100 K, and relaxed it. r²SCAN at 500 eV (PAW, Γ point, dipole correction) then relaxed it for up to 12 steps, towards 0.12 eV/Å. Atoms tagged 0 stayed where the potentials put them, and those tagged 2 moved as one body. The undoped stacks' and crystalline oxides' values were calculated beforehand in the DFT code, with the same PAW files. A threshold shift is the vacuum step of a blank, which is the same stack with a layer of HfO₂, less this stack's.", "check_against_measurements": "This method missed its check: for six elements, differences between mean shifts were 0.32 V off, where 0.25 was allowed and predicting no change gives 0.44. That supports a large change's direction, and not its size. The other quantities are unchecked. No measured shift was compared for Po. Measured with Ti alone, in other stacks: about +0.25 V for 1 nm of its oxide (Maeng et al., Applied Physics Letters 96, 082905, 2010).", "limits": "There is no silicon channel, gate metal or fixed charge, and the layer was put at the interface by hand. The potentials have no explicit long-range electrostatics. PET-MAD's energies favour large dipoles more than r²SCAN's do, so it probably exaggerates differences between layers. The slab's free faces can set its gap. The melt's height is fixed by an assumed volume for each oxide, which the added thickness mostly repeats.", "note": "This is one small glass. Its step scatters from glass to glass by 0.6 to 1.2 V, depending on the layer, so only the mean of many is a prediction. A state's shares are as the DFT code divides it among the atoms, and another division would give other shares.", "zero_of_the_shifts": "The blank only adds HfO₂ to HfO₂, which should shift nothing, yet its vacuum step lies 0.26 ± 0.05 V from that of the stack with no layer, for an unknown cause. So the zero of these shifts is unsure by about that much, and those from the blank were mostly more negative than the measured ones.", "threshold_shift_of_all_cells_V": {"mean": -0.823, "standard_error": 0.069, "cells": 125, "mean_from_the_stack_with_no_layer": -0.55}, "r2SCAN": {"vacuum_step_hafnia_less_silica_eV": -0.134, "slab_gap_eV": 2.918, "highest_filled_state_shares": {"O": 0.94, "Si": 0.0, "Hf": 0.05, "Po": 0.0, "Ti": 0.01}, "lowest_empty_state_shares": {"O": 0.45, "Si": 0.03, "Hf": 0.0, "Po": 0.46, "Ti": 0.06}, "threshold_shift_V": -0.817, "largest_force_left_eV_per_angstrom": 0.065, "dopants": {"Po": {"effective_coordination_number": 3.37, "oxygen_bond_angstrom": 2.038, "share_of_its_oxygens_on_Si": 0.38, "share_of_its_oxygens_on_Hf": 0.38}, "Ti": {"effective_coordination_number": 4.62, "oxygen_bond_angstrom": 1.866, "share_of_its_oxygens_on_Si": 0.12, "share_of_its_oxygens_on_Hf": 0.76}}, "Si_O_Si_bridges": 44, "oxygens_on_one_Si": 8, "O_O_bonds": 0}, "structure_from_the_learned_potentials": {"cell_angstrom": [10.5, 10.5, 29.0], "elements": "O O O O Si O O Si O O O Si O O Si O O Si O O O O O O O O O O Si O Si O Si O O Si O Si O O O O Si O Si O O Si O O Si Si Si O O Si O O O O O Si Si O Si Si O Si Si Si O O O O O O O O O O Hf Hf Hf Hf Hf O Hf O O Hf Hf O O O O O O O O Hf O O O Hf Hf O Hf O O Hf Hf O Hf O O Hf O O O O O O Hf O O Hf Hf Hf O O Hf Hf Hf O Hf O O O O O O O O O O O O O O Po O O Ti Po O O Ti O O Po Ti O O Ti O Po O O", "tags": "010000101011000010001100101101100111011101101010101010001111111000110110212121212221211122121222221122121221111222212111122112112111222211111221111111111111111111111111", "positions_angstrom": [[1.927, 1.31, 7.484], [6.982, 7.703, 11.464], [3.949, 4.829, 5.712], [0.362, 1.265, 5.363], [1.901, 1.433, 5.851], [4.692, 8.739, 5.228], [4.666, 5.537, 14.111], [2.369, 4.428, 5.842], [8.652, 9.568, 12.5], [0.579, 6.617, 7.286], [9.676, 5.412, 13.622], [3.903, 5.586, 12.707], [9.398, 4.539, 7.063], [5.057, 4.369, 7.913], [8.849, 8.543, 5.908], [2.846, 0.21, 5.336], [1.066, 8.753, 11.834], [0.757, 1.27, 8.6], [10.086, 7.746, 5.187], [2.122, 8.178, 5.707], [0.447, 7.512, 14.108], [7.863, 5.223, 11.771], [7.41, 8.107, 5.275], [7.438, 3.297, 8.289], [5.48, 3.041, 10.084], [5.612, 6.641, 6.522], [5.019, 7.968, 9.435], [2.538, 8.081, 9.898], [5.364, 5.053, 6.482], [0.871, 4.182, 11.774], [4.092, 3.025, 10.912], [6.166, 9.104, 7.346], [8.04, 3.655, 6.812], [2.784, 3.46, 10.062], [0.446, 5.011, 9.403], [9.037, 8.177, 9.064], [9.86, 1.13, 7.795], [7.55, 9.253, 11.357], [4.124, 1.481, 11.469], [0.474, 2.476, 9.628], [2.357, 2.89, 5.289], [8.178, 9.329, 9.846], [7.402, 6.318, 10.674], [6.804, 4.389, 6.001], [1.173, 3.792, 10.254], [1.598, 4.3, 7.298], [4.095, 9.343, 11.538], [5.981, 8.136, 6.039], [5.582, 7.151, 15.928], [1.528, 5.65, 5.088], [4.91, 0.144, 10.982], [9.491, 1.085, 6.208], [6.165, 4.034, 9.029], [8.904, 10.156, 5.756], [3.611, 9.394, 7.534], [0.962, 7.053, 5.769], [4.165, 4.084, 12.137], [0.071, 8.285, 9.437], [8.594, 6.734, 9.671], [1.208, 0.039, 9.634], [6.398, 5.468, 9.755], [5.878, 5.722, 15.251], [3.951, 7.971, 10.662], [8.875, 8.168, 7.482], [4.966, 9.235, 8.425], [0.256, 5.11, 7.801], [4.247, 6.677, 11.573], [8.113, 4.999, 13.341], [3.306, 9.262, 5.935], [1.236, 9.023, 10.249], [5.013, 0.067, 9.361], [8.444, 2.309, 5.988], [2.591, 6.606, 23.85], [0.635, 9.329, 15.85], [2.587, 1.356, 23.853], [4.312, 2.803, 17.952], [6.089, 9.046, 23.909], [6.246, 1.192, 15.864], [4.336, 1.396, 21.899], [3.04, 1.722, 15.289], [9.59, 5.234, 22.379], [4.34, 2.649, 23.483], [0.84, 7.898, 23.481], [9.75, 4.36, 18.328], [7.838, 7.898, 23.48], [0.916, 3.152, 18.252], [0.917, 6.901, 19.845], [9.522, 8.014, 19.853], [7.838, 1.398, 21.898], [0.84, 2.648, 23.482], [7.699, 1.474, 19.738], [2.59, 9.046, 23.912], [9.116, 2.981, 16.67], [0.841, 4.12, 22.093], [0.835, 1.397, 21.897], [2.59, 3.797, 23.91], [9.588, 6.602, 23.851], [7.837, 6.648, 21.896], [6.261, 7.891, 19.513], [0.766, 1.73, 19.756], [6.088, 6.605, 23.851], [9.59, 3.794, 23.904], [2.65, 8.12, 20.222], [2.592, 10.484, 22.384], [4.422, 1.076, 16.523], [6.089, 1.356, 23.853], [6.089, 5.235, 22.38], [2.545, 4.453, 16.421], [2.652, 2.748, 19.969], [9.808, 9.458, 18.455], [6.03, 4.208, 18.396], [7.839, 9.371, 22.093], [6.089, 10.485, 22.383], [9.59, 9.042, 23.904], [6.09, 3.796, 23.908], [7.814, 6.75, 19.786], [4.337, 6.646, 21.894], [2.503, 7.408, 15.771], [6.08, 0.311, 20.258], [0.585, 3.052, 14.617], [6.101, 5.487, 20.265], [4.339, 4.119, 22.093], [4.339, 7.897, 23.481], [7.126, 2.466, 17.975], [7.844, 5.27, 18.354], [7.84, 2.649, 23.481], [4.389, 1.6, 19.813], [0.457, 7.225, 16.472], [4.339, 9.369, 22.094], [2.606, 0.231, 20.337], [2.662, 4.218, 18.494], [4.494, 6.966, 19.76], [9.591, 10.484, 22.381], [0.843, 9.371, 22.094], [2.59, 5.234, 22.38], [7.839, 4.121, 22.092], [8.208, 3.498, 13.946], [0.978, 0.22, 18.438], [9.393, 2.764, 19.639], [9.742, 5.462, 20.18], [5.995, 2.863, 20.025], [9.59, 1.352, 23.854], [0.838, 6.645, 21.896], [2.503, 5.496, 20.207], [2.364, 5.899, 13.161], [0.914, 5.762, 18.158], [1.126, 8.287, 18.257], [8.266, 0.253, 17.953], [9.298, 7.996, 17.169], [0.525, 6.365, 12.341], [3.881, 8.214, 18.144], [4.027, 9.749, 15.713], [9.639, 3.916, 15.224], [1.674, 9.249, 14.192], [0.685, 0.44, 13.379], [6.426, 10.422, 11.545], [2.564, 9.5, 18.924], [7.17, 5.902, 14.258], [9.979, 5.357, 16.238], [2.552, 3.561, 14.692], [7.871, 1.443, 16.597], [5.984, 4.524, 16.287], [3.957, 0.249, 18.286], [4.065, 8.06, 16.346], [8.834, 0.739, 15.083], [9.287, 0.958, 13.198], [9.537, 0.258, 20.231], [4.363, 5.471, 18.391]]}, "structure_after_r2SCAN": {"cell_angstrom": [10.5, 10.5, 29.0], "elements": "O O O O Si O O Si O O O Si O O Si O O Si O O O O O O O O O O Si O Si O Si O O Si O Si O O O O Si O Si O O Si O O Si Si Si O O Si O O O O O Si Si O Si Si O Si Si Si O O O O O O O O O O Hf Hf Hf Hf Hf O Hf O O Hf Hf O O O O O O O O Hf O O O Hf Hf O Hf O O Hf Hf O Hf O O Hf O O O O O O Hf O O Hf Hf Hf O O Hf Hf Hf O Hf O O O O O O O O O O O O O O Po O O Ti Po O O Ti O O Po Ti O O Ti O Po O O", "tags": "010000101011000010001100101101100111011101101010101010001111111000110110212121212221211122121222221122121221111222212111122112112111222211111221111111111111111111111111", "positions_angstrom": [[1.927, 1.31, 7.484], [6.965, 7.738, 11.46], [3.949, 4.829, 5.712], [0.362, 1.265, 5.363], [1.901, 1.433, 5.851], [4.692, 8.739, 5.228], [4.617, 5.521, 14.113], [2.369, 4.428, 5.842], [8.633, 9.606, 12.512], [0.579, 6.617, 7.286], [9.634, 5.4, 13.634], [3.843, 5.593, 12.716], [9.398, 4.539, 7.063], [5.057, 4.369, 7.913], [8.849, 8.543, 5.908], [2.846, 0.21, 5.336], [1.016, 8.698, 11.814], [0.757, 1.27, 8.6], [10.086, 7.746, 5.187], [2.122, 8.178, 5.707], [0.346, 7.535, 14.149], [7.797, 5.257, 11.81], [7.41, 8.107, 5.275], [7.438, 3.297, 8.289], [5.477, 3.095, 10.118], [5.612, 6.641, 6.522], [5.012, 7.967, 9.43], [2.537, 8.087, 9.898], [5.364, 5.053, 6.482], [0.875, 4.214, 11.774], [4.064, 3.04, 10.911], [6.166, 9.104, 7.346], [8.04, 3.655, 6.812], [2.774, 3.466, 10.033], [0.443, 5.018, 9.397], [9.034, 8.193, 9.07], [9.86, 1.13, 7.795], [7.543, 9.286, 11.362], [4.108, 1.489, 11.444], [0.475, 2.481, 9.623], [2.357, 2.89, 5.289], [8.178, 9.348, 9.848], [7.386, 6.345, 10.689], [6.804, 4.389, 6.001], [1.164, 3.803, 10.266], [1.598, 4.3, 7.298], [4.108, 9.339, 11.536], [5.981, 8.136, 6.039], [5.457, 7.197, 15.902], [1.528, 5.65, 5.088], [4.904, 0.153, 10.98], [9.491, 1.085, 6.208], [6.169, 4.049, 9.033], [8.904, 10.156, 5.756], [3.611, 9.394, 7.534], [0.962, 7.053, 5.769], [4.066, 4.077, 12.158], [0.078, 8.298, 9.384], [8.608, 6.76, 9.715], [1.206, 0.04, 9.633], [6.423, 5.494, 9.722], [5.805, 5.756, 15.267], [3.946, 7.966, 10.664], [8.875, 8.168, 7.482], [4.966, 9.235, 8.425], [0.256, 5.11, 7.801], [4.237, 6.664, 11.568], [8.065, 5.031, 13.384], [3.306, 9.262, 5.935], [1.222, 9.015, 10.246], [5.01, 0.066, 9.356], [8.444, 2.309, 5.988], [2.499, 6.616, 23.93], [0.464, 9.313, 15.977], [2.495, 1.367, 23.933], [4.206, 2.793, 17.983], [5.997, 9.057, 23.989], [6.094, 1.082, 15.962], [4.244, 1.407, 21.979], [2.985, 1.775, 15.285], [9.498, 5.245, 22.459], [4.247, 2.66, 23.563], [0.748, 7.909, 23.56], [9.644, 4.348, 18.43], [7.746, 7.91, 23.56], [0.811, 3.146, 18.339], [0.818, 6.897, 19.939], [9.431, 8.02, 19.974], [7.746, 1.409, 21.978], [0.748, 2.659, 23.561], [7.602, 1.474, 19.817], [2.498, 9.057, 23.992], [8.995, 2.947, 16.751], [0.749, 4.131, 22.172], [0.743, 1.408, 21.977], [2.498, 3.808, 23.99], [9.496, 6.614, 23.931], [7.744, 6.659, 21.976], [6.165, 7.89, 19.583], [0.68, 1.727, 19.844], [5.996, 6.616, 23.931], [9.498, 3.805, 23.984], [2.557, 8.128, 20.308], [2.5, 10.495, 22.464], [4.277, 1.096, 16.616], [5.997, 1.367, 23.933], [5.997, 5.246, 22.46], [2.408, 4.447, 16.458], [2.568, 2.76, 20.027], [9.718, 9.458, 18.572], [5.936, 4.221, 18.448], [7.747, 9.382, 22.173], [5.997, 10.496, 22.463], [9.498, 9.054, 23.984], [5.998, 3.807, 23.987], [7.721, 6.753, 19.868], [4.245, 6.657, 21.974], [2.365, 7.414, 15.84], [5.986, 0.327, 20.318], [0.448, 2.999, 14.689], [6.005, 5.497, 20.326], [4.247, 4.13, 22.173], [4.247, 7.908, 23.561], [6.99, 2.431, 18.022], [7.75, 5.248, 18.432], [7.748, 2.66, 23.561], [4.306, 1.602, 19.898], [0.307, 7.201, 16.595], [4.247, 9.38, 22.174], [2.503, 0.251, 20.412], [2.554, 4.219, 18.563], [4.409, 6.95, 19.847], [9.499, 10.495, 22.461], [0.751, 9.382, 22.174], [2.498, 5.245, 22.46], [7.747, 4.132, 22.172], [8.1, 3.52, 13.976], [0.89, 0.219, 18.522], [9.286, 2.761, 19.713], [9.65, 5.461, 20.249], [5.899, 2.881, 20.076], [9.498, 1.363, 23.933], [0.746, 6.656, 21.976], [2.408, 5.503, 20.264], [2.319, 5.974, 13.154], [0.793, 5.763, 18.231], [1.022, 8.283, 18.351], [8.195, 0.244, 18.019], [9.17, 7.933, 17.33], [0.47, 6.432, 12.4], [3.786, 8.188, 18.22], [3.772, 9.751, 15.811], [9.492, 3.878, 15.311], [1.594, 9.225, 14.395], [0.612, 0.373, 13.5], [6.423, 10.463, 11.533], [2.466, 9.498, 19.022], [7.122, 5.941, 14.303], [9.879, 5.324, 16.288], [2.387, 3.574, 14.737], [7.73, 1.401, 16.672], [5.91, 4.577, 16.325], [3.857, 0.238, 18.37], [3.937, 8.056, 16.432], [8.669, 0.758, 15.079], [9.26, 0.962, 13.25], [9.448, 0.263, 20.296], [4.267, 5.457, 18.459]]}, "run_times": ["melt and quench of 2 cells with the learned potential PET-MAD, 64 runs (168 atoms): 2,137 to 4,847 s each on 4 vCPUs (AMD EPYC, Intel Xeon).", "r²SCAN relaxation, 127 runs (168 atoms): 443 to 2,405 s each on 16 vCPUs (AMD EPYC, Intel Xeon).", "HSE06 single point, 4 runs (168 atoms): 873 to 1,854 s each on 16 vCPUs (AMD EPYC, Intel Xeon)."]}